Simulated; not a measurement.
{"formula": "MgHgNiF6", "space_group": "P-31c", "property": "altermagnetism and spin splitting", "method": {"name": "r²SCAN+U (U = 2.4 eV on Ni)", "program": "dft", "known_error": "Its classing of a given order agreed with a second analysis for all 137 antiferromagnets in our tests, so it is as sure as the calculated order and structure."}, "notes": ["These values belong to the calculated collinear order, which may well not be the real one, and another order would have others.", "The values leave out spin–orbit coupling.", "The remaining notes are on the crystal's structure and ground state.", "In our tests on five chlorides and bromides, the gap in r²SCAN with a U was up to 1.5 eV too narrow. We have tested no fluoride, whose gap may be several eV too narrow.", "r²SCAN+U can choose the wrong magnetic order, or give one to a crystal that really has none."], "caution": "The crystal's structure or ground state is in some doubt; see the notes after the results.", "structure": {"cell": {"a": 5.233, "c": 9.73}, "sites": [["Mg", "2c", "1/3", "2/3", 0.25], ["Hg", "2b", 0, 0, 0], ["Ni", "2d", "2/3", "1/3", 0.25], ["F", "12i", 0.0028, 0.3607, 0.1398]], "relaxed_in": "r²SCAN+U (U = 2.4 eV on Ni)", "starting_structure": "a calculated one from the Alexandria database"}, "values": {"is_altermagnet": false, "largest_spin_moment_within_a_sphere_μB": 1.75}, "ground_state": {"method": "r²SCAN+U", "program": "dft", "energy_above_hull_meV_per_atom": 29, "magnetic_order": "antiferromagnetic", "kind_of_order_is_decided_in_this_method": false}, "notes_on_the_results": {"notes": ["In the calculated order, spins are parallel out to 5.23 Å, and opposed in all of the Ni–Ni pairs at 5.73 Å and in all at 7.76 Å. The real crystal's pattern can be another.", "It isn't an altermagnet, since an inversion takes one spin's atoms to the other's, which makes the two spins' bands the same at every k-point. None of the orders that were searched is one.", "The remaining notes are on the crystal's structure and ground state.", "The magnetic order is undecided, since the lowest states are too close to rank with confidence.", "The gap depends on the order: in r²SCAN+U and on the same k-points, another state, with a net moment of 2.0 μB per formula unit, has a gap that is 0.09 eV narrower."]}}